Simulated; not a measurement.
{"material": "amorphous SiO₂/largely crystalline HfO₂ with an oxide layer of 75% Ba and 25% Eu", "family": "dipole layers between amorphous silica and largely crystalline hafnia", "design": {"dopant": "Eu", "codopant": "Ba", "share": 75}, "added_cations_1e14_per_cm2": {"Ba": 5.44, "Eu": 1.81}, "method": "Learned potentials made this structure. NEP89 quenched the two films, and PET-MAD relaxed them, and then, with every mass set to 25 u, melted the middle of the stack at 5000 K, held it at 3200 K for 4.5 ps, cooled it to 1400 K in 9 ps and then to 100 K, and relaxed it. r²SCAN in VASP at 420 eV (PAW, Γ point, dipole correction) then relaxed it for up to 12 steps, towards 0.12 eV/Å. Atoms tagged 0 stayed where the potentials put them, and those tagged 2 moved as one body. A threshold shift is the vacuum step of a blank, which is the same stack with a layer of HfO₂, less this stack's. The learned potential is poor for open 4f shells, so it melted Y in place of Eu, and only the DFT relaxation tells the two apart. There Eu is trivalent, with its 4f electrons held in the core, so their levels are left out of the gap. Our DFT code has no PAW file of Eu, Gd or Yb with 4f in the core, so VASP calculated these cells. The undoped ones are our DFT code's.", "check_against_measurements": "This method missed its check: for six elements, differences between mean shifts were 0.32 V off, where 0.25 was allowed and predicting no change gives 0.44. That supports a large change's direction, and not its size. The other quantities are unchecked. No measured shift was compared for Ba. No measured shift was compared for Eu.", "limits": "There is no silicon channel, gate metal or fixed charge, and the layer was put at the interface by hand. The potentials have no explicit long-range electrostatics. PET-MAD's energies favour large dipoles more than r²SCAN's do, so it probably exaggerates differences between layers. The slab's free faces can set its gap. The melt's height is fixed by an assumed volume for each oxide, which the added thickness mostly repeats.", "note": "This is one small glass. Its step scatters from glass to glass by 0.6 to 1.2 V, depending on the layer, so only the mean of many is a prediction. A state's shares are of its weight inside VASP's PAW spheres, and another division would give other shares.", "zero_of_the_shifts": "The blank only adds HfO₂ to HfO₂, which should shift nothing, yet its vacuum step lies 0.26 ± 0.05 V from that of the stack with no layer, for an unknown cause. So the zero of these shifts is unsure by about that much, and those from the blank were mostly more negative than the measured ones.", "threshold_shift_of_all_cells_V": {"mean": -1.198, "standard_error": 0.086, "cells": 127, "mean_from_the_stack_with_no_layer": -0.934}, "r2SCAN": {"vacuum_step_hafnia_less_silica_eV": -0.214, "slab_gap_eV": 4.335, "highest_filled_state_shares": {"O": 0.89, "Si": 0.0, "Hf": 0.05, "Eu": 0.07, "Ba": 0.0}, "lowest_empty_state_shares": {"O": 0.13, "Si": 0.0, "Hf": 0.84, "Eu": 0.03, "Ba": 0.0}, "threshold_shift_V": -1.481, "largest_force_left_eV_per_angstrom": 0.183, "dopants": {"Ba": {"effective_coordination_number": 5.42, "oxygen_bond_angstrom": 2.709, "share_of_its_oxygens_on_Si": 0.62, "share_of_its_oxygens_on_Hf": 0.47}, "Eu": {"effective_coordination_number": 4.57, "oxygen_bond_angstrom": 2.29, "share_of_its_oxygens_on_Si": 0.56, "share_of_its_oxygens_on_Hf": 0.56}}, "Si_O_Si_bridges": 39, "oxygens_on_one_Si": 18, "O_O_bonds": 0}, "structure_from_the_learned_potentials": {"cell_angstrom": [10.5, 10.5, 30.0], "elements": "O O O O O Si Si O O O O O O O Si O O Si O O O Si Si Si Si O O Si O O O Si O Si O O O O O O O Si O O O Si O Si O O Si Si O O Si O Si O O Si Si O O O Si O Si O O Si O Si O O O O Hf Hf O Hf Hf O O O O O O O O Hf O O Hf Hf O Hf O Hf Hf O O O Hf O Hf Hf O Hf O Hf O O O O Hf O Hf Hf O Hf O Hf O Hf O O O O O O O O O O O O O O O Hf Hf Hf O O Eu Ba Ba O Ba O O O O O Ba O O Eu O Ba Ba", "tags": "00010000110000011110000101110100111110010010011010111110110100111001111021121221221111122221212221111121122211212212122211121112221211222121211211111111111111111", "positions_angstrom": [[8.595, 2.858, 5.396], [7.49, 2.323, 7.706], [4.572, 2.184, 7.991], [1.666, 8.442, 15.092], [8.938, 7.068, 8.648], [7.246, 3.088, 6.297], [4.482, 1.883, 6.402], [7.182, 4.684, 6.58], [6.528, 3.726, 11.527], [6.402, 1.157, 9.896], [0.291, 10.341, 8.061], [3.583, 8.041, 5.944], [9.866, 8.601, 6.355], [5.073, 6.066, 6.508], [10.054, 2.414, 5.998], [10.111, 2.092, 14.31], [8.632, 4.351, 14.722], [4.941, 1.578, 9.555], [5.615, 0.509, 15.378], [5.875, 2.416, 5.718], [7.478, 7.368, 6.546], [3.532, 6.531, 6.548], [8.811, 2.454, 8.628], [2.85, 7.909, 16.126], [6.568, 6.095, 7.083], [8.654, 3.609, 9.712], [3.81, 0.414, 9.892], [5.932, 1.937, 14.689], [2.935, 6.519, 8.069], [3.197, 5.022, 10.314], [10.207, 0.818, 5.66], [3.209, 9.513, 6.532], [1.32, 3.888, 11.826], [8.862, 2.98, 13.937], [0.411, 8.88, 12.718], [1.33, 0.646, 11.835], [9.147, 1.183, 9.561], [2.65, 5.409, 5.735], [6.499, 6.269, 8.704], [4.346, 2.662, 10.686], [4.184, 0.282, 6.156], [2.167, 3.931, 6.276], [0.964, 5.606, 9.81], [8.343, 9.506, 8.173], [10.048, 2.59, 7.608], [7.704, 6.759, 9.73], [4.321, 4.29, 12.95], [9.527, 10.202, 9.07], [8.143, 5.709, 10.888], [0.786, 3.398, 5.572], [1.794, 5.287, 11.261], [0.866, 9.677, 11.429], [9.99, 9.55, 10.455], [2.073, 9.018, 10.529], [8.662, 5.915, 15.131], [2.064, 4.099, 7.91], [3.438, 9.332, 9.72], [2.782, 1.594, 16.319], [1.741, 9.798, 5.936], [8.047, 4.116, 11.142], [8.673, 8.107, 7.379], [3.147, 9.31, 8.134], [7.511, 2.06, 14.235], [4.558, 8.314, 10.253], [5.704, 8.138, 11.448], [3.262, 2.797, 5.871], [2.335, 5.307, 8.981], [7.131, 8.031, 10.567], [5.72, 9.504, 12.292], [5.071, 3.216, 12.051], [3.697, 9.234, 16.533], [0.245, 10.005, 6.471], [3.932, 2.752, 24.537], [5.111, 2.662, 20.992], [9.258, 6.819, 13.932], [1.491, 2.751, 24.598], [9.017, 8.16, 20.498], [2.64, 4.501, 24.172], [9.14, 8.0, 22.583], [3.901, 2.861, 17.172], [0.052, 6.25, 23.073], [9.181, 9.756, 24.533], [5.358, 3.148, 15.595], [5.38, 6.104, 20.993], [5.686, 4.43, 19.076], [5.076, 9.813, 20.944], [3.123, 3.141, 19.083], [9.18, 2.755, 24.536], [6.739, 2.753, 24.59], [2.639, 1.0, 24.171], [6.42, 1.003, 22.772], [1.098, 5.475, 14.743], [7.886, 4.502, 24.164], [4.066, 4.449, 20.3], [1.49, 9.749, 24.596], [0.053, 2.752, 23.067], [9.143, 1.009, 22.58], [10.354, 3.517, 18.97], [6.162, 0.969, 20.292], [7.733, 6.697, 19.912], [2.035, 7.124, 17.314], [5.229, 1.915, 13.132], [2.639, 7.999, 24.173], [2.977, 4.417, 16.489], [1.128, 5.216, 16.703], [5.301, 6.253, 23.063], [6.416, 4.503, 22.774], [7.887, 8.002, 24.165], [1.822, 6.515, 12.262], [9.282, 1.001, 20.454], [3.892, 1.003, 22.586], [0.013, 6.751, 20.921], [6.74, 6.253, 24.589], [3.933, 9.755, 24.543], [1.277, 7.161, 19.385], [3.891, 8.007, 22.586], [4.364, 7.899, 20.259], [7.889, 1.003, 24.163], [1.168, 1.002, 22.782], [0.055, 9.75, 23.066], [7.679, 2.329, 20.422], [7.212, 4.692, 20.266], [3.047, 6.182, 20.004], [5.302, 2.752, 23.064], [0.344, 3.403, 17.018], [9.914, 8.055, 18.724], [0.085, 2.646, 20.898], [1.166, 4.503, 22.786], [1.492, 6.25, 24.604], [3.935, 6.253, 24.54], [10.382, 9.811, 20.96], [6.74, 9.753, 24.591], [5.499, 6.914, 12.453], [2.574, 8.695, 19.802], [9.137, 4.508, 22.581], [3.888, 4.506, 22.583], [9.181, 6.252, 24.545], [5.341, 8.24, 18.584], [1.168, 7.997, 22.784], [5.544, 9.786, 17.22], [5.301, 9.753, 23.068], [0.703, 7.193, 13.769], [3.864, 7.033, 15.223], [6.417, 8.004, 22.774], [7.897, 7.207, 17.646], [2.47, 0.735, 20.343], [3.726, 9.941, 13.755], [10.118, 1.412, 18.703], [2.056, 3.153, 14.087], [5.38, 0.921, 18.445], [7.79, 10.082, 20.222], [7.131, 6.304, 15.562], [9.553, 6.157, 16.489], [7.334, 9.11, 16.938], [1.618, 2.215, 9.99], [8.609, 4.361, 18.957], [0.858, 5.253, 18.774], [5.269, 5.821, 14.266], [8.883, 3.364, 12.313], [0.254, 0.713, 16.374], [7.705, 0.386, 11.902]]}, "structure_after_r2SCAN": {"cell_angstrom": [10.5, 10.5, 30.0], "elements": "O O O O O Si Si O O O O O O O Si O O Si O O O Si Si Si Si O O Si O O O Si O Si O O O O O O O Si O O O Si O Si O O Si Si O O Si O Si O O Si Si O O O Si O Si O O Si O Si O O O O Hf Hf O Hf Hf O O O O O O O O Hf O O Hf Hf O Hf O Hf Hf O O O Hf O Hf Hf O Hf O Hf O O O O Hf O Hf Hf O Hf O Hf O Hf O O O O O O O O O O O O O O O Hf Hf Hf O O Eu Ba Ba O Ba O O O O O Ba O O Eu O Ba Ba", "tags": "00010000110000011110000101110100111110010010011010111110110100111001111021121221221111122221212221111121122211212212122211121112221211222121211211111111111111111", "positions_angstrom": [[8.595, 2.858, 5.396], [7.49, 2.323, 7.706], [4.572, 2.184, 7.991], [1.578, 8.598, 14.995], [8.938, 7.068, 8.648], [7.246, 3.088, 6.297], [4.482, 1.883, 6.402], [7.182, 4.684, 6.58], [6.511, 3.783, 11.462], [6.397, 1.14, 9.898], [0.291, 10.341, 8.061], [3.583, 8.041, 5.944], [9.866, 8.601, 6.355], [5.073, 6.066, 6.508], [10.054, 2.414, 5.998], [10.141, 2.056, 14.253], [8.757, 4.332, 14.741], [4.938, 1.569, 9.547], [5.552, 0.634, 15.267], [5.875, 2.416, 5.718], [7.478, 7.368, 6.546], [3.532, 6.531, 6.548], [8.811, 2.454, 8.628], [2.812, 8.169, 15.996], [6.568, 6.095, 7.083], [8.657, 3.619, 9.696], [3.805, 0.408, 9.896], [5.947, 2.039, 14.599], [2.935, 6.519, 8.069], [3.175, 5.028, 10.326], [10.207, 0.818, 5.66], [3.209, 9.513, 6.532], [1.275, 3.936, 11.836], [8.902, 2.979, 13.907], [0.329, 8.908, 12.68], [1.338, 0.65, 11.814], [9.139, 1.18, 9.557], [2.65, 5.409, 5.735], [6.499, 6.269, 8.704], [4.333, 2.677, 10.635], [4.184, 0.282, 6.156], [2.167, 3.931, 6.276], [0.951, 5.617, 9.783], [8.343, 9.506, 8.173], [10.048, 2.59, 7.608], [7.705, 6.768, 9.729], [4.243, 4.3, 12.874], [9.527, 10.202, 9.07], [8.164, 5.724, 10.87], [0.786, 3.398, 5.572], [1.759, 5.326, 11.254], [0.84, 9.687, 11.411], [9.975, 9.54, 10.441], [2.045, 9.027, 10.514], [8.719, 5.931, 14.991], [2.064, 4.099, 7.91], [3.421, 9.329, 9.72], [2.83, 1.844, 16.405], [1.741, 9.798, 5.936], [8.048, 4.136, 11.123], [8.673, 8.107, 7.379], [3.147, 9.31, 8.134], [7.534, 2.092, 14.187], [4.526, 8.29, 10.236], [5.674, 8.086, 11.429], [3.262, 2.797, 5.871], [2.335, 5.307, 8.981], [7.108, 8.039, 10.546], [5.683, 9.459, 12.269], [5.056, 3.272, 11.978], [3.599, 9.532, 16.381], [0.245, 10.005, 6.471], [3.769, 3.255, 24.32], [5.005, 3.176, 20.798], [9.259, 6.735, 13.694], [1.327, 3.254, 24.38], [8.89, 8.63, 20.288], [2.476, 5.004, 23.955], [8.977, 8.503, 22.366], [4.023, 3.084, 17.156], [-0.112, 6.753, 22.856], [9.017, 10.258, 24.316], [5.43, 3.287, 15.487], [5.216, 6.585, 20.788], [5.563, 4.899, 18.869], [4.884, 10.322, 20.743], [3.08, 3.557, 18.927], [9.017, 3.258, 24.319], [6.575, 3.256, 24.373], [2.475, 1.503, 23.954], [6.256, 1.506, 22.555], [1.217, 5.575, 14.666], [7.722, 5.005, 23.947], [3.947, 4.929, 20.115], [1.327, 10.252, 24.379], [-0.11, 3.255, 22.85], [8.979, 1.512, 22.362], [10.133, 3.908, 18.703], [6.005, 1.444, 20.118], [7.654, 7.117, 19.793], [2.068, 7.355, 17.207], [5.265, 1.982, 13.051], [2.476, 8.502, 23.956], [3.204, 4.677, 16.313], [1.354, 5.408, 16.614], [5.138, 6.756, 22.846], [6.252, 5.006, 22.556], [7.723, 8.504, 23.948], [1.775, 6.598, 12.199], [9.096, 1.471, 20.26], [3.729, 1.506, 22.368], [-0.131, 7.232, 20.73], [6.576, 6.756, 24.372], [3.769, 10.258, 24.326], [1.126, 7.522, 19.184], [3.727, 8.51, 22.369], [4.114, 8.359, 20.138], [7.726, 1.506, 23.946], [1.004, 1.504, 22.564], [-0.109, 10.253, 22.849], [7.525, 2.837, 20.215], [7.078, 5.12, 20.069], [2.864, 6.62, 19.883], [5.138, 3.255, 22.847], [0.46, 3.661, 16.896], [9.811, 8.465, 18.512], [-0.082, 3.115, 20.635], [1.002, 5.006, 22.569], [1.329, 6.753, 24.387], [3.772, 6.756, 24.323], [10.213, 10.306, 20.748], [6.577, 10.256, 24.374], [5.5, 6.827, 12.384], [2.34, 9.122, 19.59], [8.974, 5.011, 22.364], [3.725, 5.009, 22.366], [9.017, 6.755, 24.328], [5.087, 8.664, 18.506], [1.004, 8.5, 22.567], [5.425, 10.075, 17.126], [5.138, 10.256, 22.85], [0.67, 7.242, 13.72], [3.852, 7.342, 15.08], [6.254, 8.506, 22.557], [7.949, 7.342, 17.462], [2.285, 1.189, 20.15], [3.688, 10.063, 13.614], [9.823, 1.832, 18.47], [2.049, 3.208, 14.098], [5.283, 1.373, 18.24], [7.607, 10.581, 20.039], [7.188, 6.307, 15.426], [9.672, 6.378, 16.259], [7.131, 9.26, 16.794], [1.604, 2.255, 10.018], [8.417, 4.868, 18.662], [0.715, 5.592, 18.612], [5.165, 5.816, 14.325], [8.875, 3.386, 12.295], [0.33, 0.81, 16.398], [7.686, 0.31, 11.936]]}, "run_times": ["melt and quench of 2 cells with the learned potential PET-MAD, 64 runs (161 atoms): 1,944 to 5,264 s each on 4 vCPUs (AMD EPYC, Intel Xeon).", "r²SCAN relaxation in VASP, 128 runs (161 atoms): 1,142 to 6,429 s each on 16 vCPUs (AMD EPYC, Intel Xeon).", "HSE06 single point in VASP, 4 runs (161 atoms): 1,401 to 2,580 s each on 16 vCPUs (AMD EPYC)."]}